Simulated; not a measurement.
{"formula": "Na2MoO4", "space_group": "Fddd", "property": "elastic stiffness", "method": {"name": "r²SCAN, from the stresses under strains of about 1% with the atoms relaxed, at 0 K", "program": "dft", "known_error": "In our tests of r²SCAN on semiconductors and insulators without moments, the bulk modulus was typically 6% from the measured one (167 crystals), and the shear modulus 4%, mostly too high (57)."}, "notes": ["The constants are the independent ones, in Voigt's notation, with x along a and y in the plane of a and b.", "The first three moduli are a polycrystal's, as Hill's means of Reuss's and Voigt's bounds, and they give the sound speeds and the Debye temperature. The hydrostatic bulk modulus is a single crystal's, in the limit of zero pressure. The minimum conductivity is Cahill's estimate of what vibrations alone would carry in the same solid fully disordered, at high temperature, and isn't the crystal's.", "An elastically stable crystal can still have unstable vibrations.", "The remaining notes are on the crystal's structure and ground state.", "A real form can lie above another if it is made at high pressure or temperature. DFT can also misrank two forms, as r²SCAN puts rutile above anatase, and hcp Co above bcc.", "In a wide-gap oxide of Ti, V, Nb, Ta, Mo or W, the gap in r²SCAN is typically 0 to 15% below the measured edge of absorption, by our tests."], "caution": "Some of these results are doubtful; see the notes after them.", "structure": {"origin_choice": 2, "cell": {"a": 6.388, "b": 10.332, "c": 12.662}, "sites": [["Na", "16f", 0.125, 0.444, 0.125], ["Mo", "8a", 0.125, 0.125, 0.125], ["O", "32h", 0.0322, 0.2708, 0.4524]], "relaxed_in": "r²SCAN", "starting_structure": "a calculated one from the Materials Project"}, "values": {"bulk_modulus_GPa": 38.2, "shear_modulus_GPa": 14.8, "young_modulus_GPa": 39.4, "poisson_ratio": 0.33, "elastically_stable": true, "elastic_constants_GPa": {"C11": 66.6, "C12": 18.0, "C13": 29.3, "C22": 61.6, "C23": 8.4, "C33": 118, "C44": 2.7, "C55": 19.1, "C66": 17.9}, "density_g_per_cm3": 3.27, "hydrostatic_bulk_modulus_GPa": 36.6, "bulk_modulus_bounds_GPa": [36.6, 39.7], "shear_modulus_bounds_GPa": [9.1, 20.6], "universal_anisotropy_index": 6.5, "bulk_over_shear_modulus": 2.57, "young_moduli_along_x_y_z_GPa": [55.2, 56.7, 105], "linear_compressibilities_along_x_y_z_per_TPa": [9.22, 12.8, 5.29], "longitudinal_sound_speed_km_per_s": 4.21, "transverse_sound_speed_km_per_s": 2.13, "mean_sound_speed_km_per_s": 2.39, "debye_temperature_K": 289, "minimum_lattice_thermal_conductivity_W_per_m_K": 0.78}, "measured": ["Measured on Na2MoO4 (Fd-3m): density 3.5 g/cm³.", "Measured on Na2MoO4 (cubic, H1_1 type, Fd-3m): density 3.6 g/cm³."], "ground_state": {"method": "r²SCAN", "program": "dft", "energy_above_hull_meV_per_atom": 37, "magnetic_order": "none"}, "notes_on_the_results": {"notes": ["The crystal is so anisotropic that its polycrystal's shear modulus, and what follows from that, is only a rough guide.", "The remaining notes are on the crystal's structure and ground state.", "The crystal lies 37 meV per atom above another structure of this formula, a measured one (COD 2240655) in space group Fd-3m."]}, "run_times": {"this_property": ["r²SCAN relaxation in a fixed cell for the elastic constants, 7 runs (14 atoms, 96 k-points): from 7 s (1 step) to 37 s (5 steps) on 4 vCPUs, summing to 2.8 min."]}}